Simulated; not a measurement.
{"formula": "Zr2CO", "space_group": "C2/c", "property": "relaxed structure and formation energy", "method": {"name": "r²SCAN", "program": "dft", "known_error": "On compounds other than oxides and halides in our tests, it missed measured formation enthalpies by 0.06 eV per atom and volumes by 1.6% on average. Its competing phases and elements may have used any of our builds. Put on one zero, their energies agreed within 0.13 meV per atom in nine of ten, but about one magnetic run in fifty ended in another state."}, "notes": ["A learned potential took the relaxation's first steps, and DFT finished it. No distortion of lower symmetry was looked for, except any that an order of spins or orbitals brings, so the crystal may be unstable against one.", "The hull is built from a list of measured and predicted phases of these elements, in the same method. Most of those were relaxed by a learned potential and then loosely by DFT, which in a few left the potential's cell as it was.", "In our tests the cohesive energies of 22 transition metals missed by 0.4 eV per atom on average, and a compound carries its elements' errors in proportion.", "The states at the Fermi level are averaged over about 0.1 eV.", "A label such as Zr1 counts that element's sites, in the structure's order.", "The formation energy is relative to ω-Zr (lower in r²SCAN than its usual form), graphite and O₂ molecules."], "structure": {"cell": {"a": 6.583, "b": 13.122, "c": 5.7, "beta": 124.82}, "sites": [["Zr", "8f", 0.2289, 0.0623, 0.2317], ["Zr", "8f", 0.2393, 0.1876, 0.7297], ["C", "4e", 0, 0.1885, 0.25], ["C", "4e", 0, 0.9364, 0.25], ["O", "4e", 0, 0.4363, 0.25], ["O", "4e", 0, 0.6886, 0.25]], "relaxed_in": "r²SCAN", "before_relaxation": {"source": "a calculated one from the Alexandria database", "space_group": "C2/c", "cell": {"a": 6.63, "b": 13.186, "c": 5.742, "beta": 124.85}, "sites": [["Zr", "8f", 0.2288, 0.0624, 0.2309], ["Zr", "8f", 0.2397, 0.1877, 0.7301], ["C", "4e", 0, 0.1882, 0.25], ["C", "4e", 0, 0.9366, 0.25], ["O", "4e", 0, 0.4362, 0.25], ["O", "4e", 0, 0.6889, 0.25]]}}, "values": {"formation_energy_eV_per_atom": -1.95, "energy_above_hull_meV_per_atom": 45, "cohesive_energy_eV_per_atom": 7.41, "band_gap_eV": 0.0, "states_at_fermi_level_per_eV_per_atom": 0.3, "unenhanced_sommerfeld_coefficient_mJ_per_K2_per_mol_of_atoms": 0.7, "density_g_per_cm3": 6.92, "volume_Å3_per_atom": 12.63, "magnetic_order": "none", "dimensions_of_bonding": 3, "is_polar": false, "nearest_neighbours_Å": {"Zr–C": 2.24, "Zr–O": 2.31}, "neighbours": {"Zr1": "3 C (1 at 2.26 and 2 at 2.28 Å) and 3 O (2 at 2.39 and 1 at 2.43 Å) [ZrC₃O₃ octahedron, angles 86 to 94°]", "Zr2": "3 C (1 at 2.24, 1 at 2.31 and 1 at 2.32 Å) and 3 O (1 at 2.31, 1 at 2.32 and 1 at 2.44 Å) [ZrC₃O₃ octahedron]", "C1": "6 Zr (2 at 2.24, 2 at 2.28 and 2 at 2.32 Å)", "C2": "6 Zr (2 at 2.26, 2 at 2.28 and 2 at 2.31 Å)", "O1": "6 Zr (2 at 2.32, 2 at 2.39 and 2 at 2.43 Å)", "O2": "6 Zr (2 at 2.31, 2 at 2.39 and 2 at 2.44 Å)"}, "shortest_distances_of_other_pairs_Å": {"Zr–Zr": 3.11}, "lowest_mixture_of_other_formulas": [{"formula": "Zr6C3O2", "space_group": "C2/m", "share_of_atoms": 0.55, "formation_energy_eV_per_atom": -1.685, "structure_is_from": "Alexandria"}, {"formula": "Zr3C2O", "space_group": "C2/m", "share_of_atoms": 0.3, "formation_energy_eV_per_atom": -1.69, "structure_is_by_analogy": true}, {"formula": "ZrO2", "space_group": "P2_1/c", "share_of_atoms": 0.15, "formation_energy_eV_per_atom": -3.742, "structure_is_from": "the Materials Project"}], "energy_above_that_mixture_meV_per_atom": 45}, "notes_on_the_results": {"notes": ["Through its 3 C and 3 O, each Zr shares edges with 12 Zr, and corners with 6 Zr (Zr–C/O–Zr 175 to 179°).", "Another structure of this formula, one built by analogy with a form of Zr₆C₃O₂N, in space group R-3m, lies 18 meV per atom below the crystal. That structure has a formation energy of −1.968 eV per atom and 12.7 Å³ per atom, and is listed with 4 atoms in its primitive cell. On its own mesh of k-points, that structure's gap is zero in r²SCAN.", "The relaxed crystal is itself among the listed phases, one from Alexandria.", "No lower state came from starting with parallel spins.", "Its electrons could fill whole bands, but these overlap the next by at least 1.78 eV."]}, "run_times": {"relaxation_and_ground_state": ["The learned potential PET-MAD, first guess at the structure, which DFT may not use (16 atoms): 9 s on 4 vCPUs (Intel Xeon).", "r²SCAN single point, 5 runs (16 atoms): from 14 s (160 k-points, spin-polarised, light settings) to 25 s (432 k-points) on 4 vCPUs, summing to 91 s.", "r²SCAN relaxation (16 atoms, 180 k-points, 5 steps): 10 s on 16 vCPUs (AMD EPYC).", "r²SCAN relaxation (16 atoms, 432 k-points, 4 steps): 4 s on one H100 GPU.", "r²SCAN single point with band energies (16 atoms, 245 k-points, bands at 294 k-points): 50 s on 4 vCPUs (AMD EPYC 9R45).", "Together these used 13 vCPU-minutes and 4 s of an H100."]}}